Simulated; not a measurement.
{"formula": "TbHP4O12", "space_group": "P2_1/c", "property": "elastic stiffness", "method": {"name": "r²SCAN, from the stresses under strains of about 1% with the atoms relaxed, at 0 K", "program": "our DFT code", "known_error": "In our tests of r²SCAN on semiconductors and insulators without moments, the bulk modulus was typically 6% from the measured one (167 crystals), and the shear modulus 4%, mostly too high (57)."}, "notes": ["The constants are the independent ones, in Voigt's notation, with x along a and y in the plane of a and b.", "The first three moduli are a polycrystal's, as Hill's means of Reuss's and Voigt's bounds, and they give the sound speeds and the Debye temperature. The hydrostatic bulk modulus is a single crystal's, in the limit of zero pressure. The minimum conductivity is Cahill's estimate of what vibrations alone would carry in the same solid fully disordered, at high temperature, and isn't the crystal's.", "An elastically stable crystal can still have unstable vibrations.", "With 4f held in the core, any softening from those electrons' order or their response to a strain is left out. In our tests on 19 such crystals of trivalent lanthanides, eight of them elements, the bulk modulus was typically 4% from the measured one.", "The remaining notes are on the crystal's structure and ground state.", "Tb is calculated as trivalent, with its 4f electrons held in the core, so their moment and levels are left out. Its PAW file is pslibrary's, regenerated with an added f projector that was set by agreement with VASP.", "Tb's filled 4f level can really lie above the anions' bands, and narrow the gap greatly.", "The gap in r²SCAN is usually too narrow, unless a real 4f level lies inside it."], "structure": {"cell": {"a": 13.694, "b": 7.142, "c": 9.68, "beta": 101.39}, "sites": [["Tb", "4e", 0.23, 0.0577, 0.0601], ["H", "4e", 0.2898, 0.6378, 0.9461], ["P", "4e", 0.0941, 0.1022, 0.7121], ["P", "4e", 0.1122, 0.7128, 0.7949], ["P", "4e", 0.3995, 0.15, 0.8106], ["P", "4e", 0.4011, 0.6788, 0.1267], ["O", "4e", 0.0149, 0.6755, 0.8572], ["O", "4e", 0.0813, 0.619, 0.1876], ["O", "4e", 0.1156, 0.1414, 0.8664], ["O", "4e", 0.1347, 0.5497, 0.7106], ["O", "4e", 0.1628, 0.1697, 0.6225], ["O", "4e", 0.1912, 0.7269, 0.4174], ["O", "4e", 0.3342, 0.6846, 0.675], ["O", "4e", 0.3385, 0.0782, 0.9092], ["O", "4e", 0.3544, 0.5753, 0.9897], ["O", "4e", 0.3591, 0.2124, 0.2002], ["O", "4e", 0.4444, 0.5261, 0.2388], ["O", "4e", 0.4992, 0.729, 0.5948]], "relaxed_in": "r²SCAN", "starting_structure": "a measured one from the Crystallography Open Database"}, "values": {"bulk_modulus_GPa": 37.3, "shear_modulus_GPa": 29.9, "young_modulus_GPa": 70.8, "poisson_ratio": 0.18, "elastically_stable": true, "elastic_constants_GPa": {"C11": 106, "C12": 12.0, "C13": 26.2, "C22": 72.1, "C23": 15.5, "C33": 65.6, "C44": 21.8, "C55": 31.1, "C66": 39.1, "C15": 12.4, "C25": 2.5, "C35": 9.3, "C46": -0.7}, "density_g_per_cm3": 3.41, "hydrostatic_bulk_modulus_GPa": 35.6, "bulk_modulus_bounds_GPa": [35.6, 39.0], "shear_modulus_bounds_GPa": [28.7, 31.1], "universal_anisotropy_index": 0.51, "bulk_over_shear_modulus": 1.25, "young_moduli_along_x_y_z_GPa": [92.8, 68.1, 55.7], "linear_compressibilities_along_x_y_z_per_TPa": [6.23, 10.7, 11.2], "longitudinal_sound_speed_km_per_s": 4.76, "transverse_sound_speed_km_per_s": 2.96, "mean_sound_speed_km_per_s": 3.27, "debye_temperature_K": 415, "minimum_lattice_thermal_conductivity_W_per_m_K": 1.1}, "ground_state": {"method": "r²SCAN", "program": "our DFT code", "energy_above_hull_meV_per_atom": 0, "magnetic_order_without_4f_moments": "none"}, "run_times": {"this_property": ["Our DFT code, r²SCAN relaxation in a fixed cell for the elastic constants, 9 runs (72 atoms, 24 k-points): from 52 s (6 steps) to 3.2 min (9 steps) on 16 vCPUs (Intel Xeon), summing to 21 min."]}}